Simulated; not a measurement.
{"film": "amorphous In–Ga–Zn oxide (In:Ga:Zn = 2:2:1)", "atoms_in_a_cell": {"In": 28, "Ga": 28, "Zn": 14, "O": 98}, "method": "Plane-wave PAW calculations in our DFT code, on periodic amorphous cells of about 72 metal atoms, which a learned potential quenched and r²SCAN relaxed. The other methods are single points there, and the nuclei are at rest. DD-PBE0 has 1/ε∞ of exact exchange, and HISS is a double range-separated hybrid. DD-RSH-CAM has Thomas and Fermi's range here, counting the d shells, which isn't fitted to ε(q) as the published method's is. In the gaps that share is 0.278 and that range 1.28 Å⁻¹, while for ε∞ DD-PBE0's share is 1.11 over r²SCAN's ε∞ of the cell. The structures are from the one k-point (¼, ¼, ¼), and the levels and masses from a 2×2×2 mesh that includes Γ. Permittivities are by perturbation theory, with the field on a shifted 2×2×2 mesh. The middle of the smooth cutoff is at 540 eV, or 510 in the hybrids and 570 in TASK, and the ageing's trials were at 330.", "film's_making": "The film is modelled by 8 cubic, periodic and stoichiometric cells of 168 atoms, with no surface and no hydrogen of their own. A learned potential cooled each from a melt, at 10 K/ps from 1,900 to 700 K, at no pressure. r²SCAN relaxed the cells to zero pressure, though a cube keeps a shear stress of about 1 GPa, and aged them: it put a vacancy (neutral, and +2) or a proton at each O, or a hydride beside each metal atom, relaxed, undid that and relaxed again, and kept any form that was over 0.04 eV lower with no O–O or metal–metal bond. A wider search can still find lower ones. A sputtered or ALD film isn't made so, and its structure may differ.", "definitions": "The gap is from the highest filled level to the lowest empty one. The former is a localised tail state, so it isn't a Tauc gap. An edge's zero is the electrostatic potential within 0.5 Å of the O nuclei, less the free atom's, as a mean. It depends on the PAW datasets, so only changes between films in one method mean anything. Those aren't band offsets, since the zero moves with O's neighbours, as a core level does. The mass is the mean of three at the conduction band's minimum, with no carriers. The ions' part is harmonic and at fixed strain, and one soft mode can raise it greatly, so a film's is its cells' median. A metal atom is bonded to each O within 2.65 Å for In, 2.4 for Ga and 2.5 for Zn. The number of atoms that a state is spread over is the inverse of the sum of their shares' squares. Bragg strength is the mean of the three largest |⟨exp(ik·r)⟩|², and crystal-like atoms are counted by Steinhardt's q₆, each for the more ordered of the cations and the anions. A cell that passed 0.35 or 25% was dropped.", "known_errors": "In one cell of InGaZnO₄, Γ alone gave gaps within 0.05 eV (1.1%) of this mesh's in r²SCAN, TASK, HSE06, PBE0, DD-RSH-CAM and G₀W₀, and finer meshes raised r²SCAN's ε∞ by 0.4%. G₀W₀'s gap there, at Γ, was 21% wider from HSE06 than from r²SCAN. Before any ageing, eight cells of InGaZnO₄ that were three times as large had mean gaps at Γ 11 ± 4% narrower in r²SCAN and 7 ± 2% in HSE06 than eight of this size (with standard errors). So the gap isn't converged in size, probably since a larger cell holds a deeper tail state. In r²SCAN those cells were 1.3 ± 0.8% denser, and their mean bonds 0.1 to 0.2% longer. For ten cells drawn at random across the films, r²SCAN in VASP (at 600 eV, with its own PAW datasets) gave gaps at Γ 1.2 to 2.7% narrower than our DFT code's, and pressures of 0.8 to 1.1 GPa, which our DFT code's stiffnesses turn into 0.8 to 1.2% more volume. With harder datasets, at 750 eV and Γ alone, one of them had −0.6 GPa.", "lab_check": "Against measured films, r²SCAN's densities of InGaZnO₄, In₂O₃ and Ga₂O₃ were 2.3% off and the peaks of six bond lengths 0.9% (root mean squares), within our bars of 5 and 2%. Ten measured gaps, of eight compositions from In:Ga:Zn 1:0:1 to Ga₂O₃, were compared with the nearest of ours. On average HSE06's were 21% too narrow, which misses our bar of 15%, r²SCAN's 56%, TASK's 25% and those of G₀W₀ on r²SCAN 6%, while HISS's were 8% too wide, DD-PBE0's 9% and DD-RSH-CAM's 34%. A measured gap is an extrapolated onset, which leaves out the tail states that set these. HSE06's changes with composition were off by 18% of the measured changes (0.14 eV), within our bar of 50%. With no bar set, for InGaZnO₄ and Ga₂O₃ the root of DD-PBE0's ε∞ was 3 to 5% under the refractive index at 620 to 980 nm, and that ε∞ with the ions' part was 1 and 10% over the static permittivity. The masses and edges weren't checked.", "cell": 5, "structure_in_r²SCAN": {"cube's_side_Å": 12.8194, "positions_Å": ["In 7.264 3.382 2.842", "In 6.416 1.217 12.311", "In 2.541 6.248 1.337", "In 2.862 2.457 12.624", "In 8.819 6.034 1.795", "In 4.878 9.060 8.395", "In 0.480 1.627 4.784", "In 11.857 5.263 4.163", "In 2.136 3.718 6.384", "In 9.003 2.865 12.442", "In 1.413 9.767 0.653", "In 9.834 8.095 4.385", "In 6.994 8.545 5.857", "In 0.369 0.121 1.180", "In 4.096 3.217 8.928", "In 9.528 0.244 1.546", "In 11.953 2.299 11.552", "In 9.735 2.179 5.053", "In 4.752 1.883 5.028", "In 3.525 5.800 10.493", "In 8.911 11.967 11.249", "In 11.572 6.862 7.474", "In 5.322 5.944 6.983", "In 9.578 2.028 8.823", "In 10.550 5.234 10.319", "In 3.694 8.610 11.650", "In 11.282 11.813 9.277", "In 10.076 8.779 10.517", "Ga 0.590 9.072 9.970", "Ga 3.956 8.745 5.380", "Ga 7.038 7.311 11.933", "Ga 1.674 8.893 7.436", "Ga 11.593 10.890 12.358", "Ga 0.759 4.354 9.485", "Ga 2.843 0.060 2.984", "Ga 2.498 6.083 4.844", "Ga 6.639 11.354 1.176", "Ga 4.295 12.450 10.193", "Ga 7.065 4.359 9.889", "Ga 3.107 3.460 2.835", "Ga 8.165 5.513 4.861", "Ga 6.755 0.953 9.116", "Ga 5.116 1.397 2.025", "Ga 11.392 2.529 2.466", "Ga 3.746 0.563 7.464", "Ga 4.063 9.270 2.286", "Ga 11.685 7.778 1.611", "Ga 7.349 0.155 5.979", "Ga 1.812 11.604 8.227", "Ga 0.765 11.390 5.085", "Ga 10.594 11.884 5.804", "Ga 0.981 8.465 3.651", "Ga 5.060 11.386 4.841", "Ga 10.056 9.346 7.179", "Ga 6.118 10.230 11.118", "Ga 11.979 5.177 0.677", "Zn 9.031 9.433 1.017", "Zn 1.286 0.000 11.117", "Zn 11.337 10.520 2.862", "Zn 0.358 6.848 11.581", "Zn 6.684 8.364 2.322", "Zn 5.217 6.217 3.510", "Zn 8.261 10.782 3.858", "Zn 0.322 1.389 8.285", "Zn 11.529 3.792 6.950", "Zn 3.674 11.786 0.102", "Zn 7.819 10.925 8.333", "Zn 8.056 7.145 8.806", "Zn 5.530 4.136 12.235", "Zn 7.509 3.280 6.785", "O 0.385 2.596 9.900", "O 3.977 7.709 9.787", "O 8.589 3.748 4.380", "O 2.166 11.853 1.623", "O 2.295 4.181 8.457", "O 9.955 7.958 8.451", "O 5.316 9.898 6.166", "O 3.563 6.635 12.436", "O 11.383 7.096 10.797", "O 0.586 11.452 12.405", "O 6.870 11.771 4.685", "O 4.881 7.618 2.224", "O 2.484 2.704 4.438", "O 11.903 4.430 11.866", "O 1.831 12.753 4.465", "O 12.415 7.294 3.304", "O 1.437 5.651 10.562", "O 8.232 7.836 10.663", "O 11.942 4.958 8.685", "O 6.349 10.117 9.326", "O 5.202 7.337 5.158", "O 6.806 4.876 6.067", "O 6.421 5.628 11.473", "O 5.012 3.035 3.240", "O 7.109 3.067 11.362", "O 4.618 12.796 5.984", "O 7.045 5.583 3.196", "O 3.530 5.329 6.156", "O 3.378 8.351 7.128", "O 2.514 4.089 1.181", "O 8.470 0.774 12.630", "O 0.299 10.172 3.758", "O 5.792 10.124 2.152", "O 10.084 3.074 10.623", "O 10.130 10.754 4.404", "O 11.595 2.989 4.462", "O 8.366 11.308 1.910", "O 1.401 10.552 6.593", "O 2.145 8.342 2.188", "O 0.337 7.978 8.320", "O 1.458 8.587 11.548", "O 11.120 5.450 6.084", "O 0.894 1.504 12.462", "O 3.887 2.488 6.865", "O 4.982 2.539 0.333", "O 4.631 0.130 3.459", "O 12.257 9.341 0.800", "O 12.205 12.625 5.333", "O 6.985 12.578 7.715", "O 3.816 3.733 11.034", "O 6.401 7.581 7.799", "O 11.000 10.929 7.341", "O 2.166 7.909 4.955", "O 3.316 5.483 3.255", "O 6.980 1.568 1.933", "O 7.301 10.977 12.279", "O 3.689 11.768 8.569", "O 11.897 9.971 10.429", "O 11.011 12.492 11.363", "O 9.334 10.697 9.588", "O 8.366 9.898 6.756", "O 9.790 6.094 3.642", "O 0.572 12.311 9.444", "O 10.627 6.473 0.807", "O 8.597 5.298 9.418", "O 0.310 2.672 6.702", "O 11.902 4.299 2.243", "O 9.631 3.048 7.017", "O 6.823 1.869 5.557", "O 0.462 6.520 0.725", "O 4.720 1.261 9.004", "O 11.308 11.876 1.393", "O 9.852 1.581 3.018", "O 6.085 0.020 10.650", "O 9.898 10.084 12.273", "O 8.497 7.072 5.783", "O 5.386 4.880 8.956", "O 3.824 10.091 4.024", "O 3.179 0.418 11.524", "O 0.082 1.469 2.670", "O 1.892 0.490 7.394", "O 0.975 5.138 5.093", "O 3.484 9.841 0.583", "O 9.232 0.311 5.845", "O 7.806 8.860 3.854", "O 1.927 9.882 9.038", "O 10.277 8.832 2.413", "O 7.264 2.761 8.669", "O 8.366 4.137 1.115", "O 10.828 2.098 0.580", "O 5.785 8.627 11.966", "O 11.237 0.892 8.413", "O 4.319 10.789 11.159", "O 3.128 1.607 1.916", "O 11.131 8.405 5.989", "O 8.489 0.616 9.805", "O 5.347 12.642 0.767", "O 7.873 7.697 0.843"]}, "network_in_r²SCAN": {"percent_of_atoms_by_their_number_of_bonds": {"In": {"5": 57, "6": 43}, "Ga": {"4": 50, "5": 43, "6": 7}, "Zn": {"4": 86, "5": 14}, "O": {"3": 55, "4": 45}}, "bonds'_quartiles_Å": {"In–O": [2.114, 2.157, 2.212], "Ga–O": [1.849, 1.88, 1.957], "Zn–O": [1.961, 1.992, 2.043]}, "percent_of_linked_polyhedra_that_share": {"a corner": 80, "an edge": 20, "a face": 0}, "radius_of_a_cell's_widest_void_to_the_nuclei_Å": 2.4, "Bragg_strength": 0.18, "percent_of_crystal-like_atoms": 1, "mean_Bader_charges_e": {"In": 1.95, "Ga": 1.95, "Zn": 1.32, "O": -1.3}}, "edge_states_in_HSE06": {"highest_filled": {"atoms_that_it_is_spread_over": 11, "percent_on": {"In": 2, "Ga": 2, "Zn": 12, "O": 85}}, "lowest_empty": {"atoms_that_it_is_spread_over": 138, "percent_on": {"In": 27, "Ga": 13, "Zn": 8, "O": 51}}}, "values": {"gap, in eV": {"r²SCAN": 1.34, "TASK": 2.28, "HSE06": 2.47, "HISS": 3.39, "DD-PBE0": 3.44, "DD-RSH-CAM": 4.24, "G₀W₀ on r²SCAN": 2.92}, "valence edge against a reference at the O atoms, in eV": {"r²SCAN": -10.17, "TASK": -10.67, "HSE06": -11.02, "HISS": -12.04, "DD-PBE0": -11.64, "DD-RSH-CAM": -12.46}, "conduction edge against a reference at the O atoms, in eV": {"r²SCAN": -8.83, "TASK": -8.39, "HSE06": -8.55, "HISS": -8.65, "DD-PBE0": -8.2, "DD-RSH-CAM": -8.22}, "electron's effective mass, in m₀": {"r²SCAN": 0.232, "TASK": 0.289, "HSE06": 0.256}, "optical permittivity ε∞": {"r²SCAN": 4.09, "DD-PBE0": 3.71}, "ions' part of the static permittivity": {"r²SCAN": 8.6}, "density, in g/cm³": {"r²SCAN": 6.03}, "mean In–O bond, in Å": {"r²SCAN": 2.176}, "mean Ga–O bond, in Å": {"r²SCAN": 1.911}, "mean Zn–O bond, in Å": {"r²SCAN": 2.007}, "mean number of bonds of In": {"r²SCAN": 5.43}, "mean number of bonds of Ga": {"r²SCAN": 4.57}, "mean number of bonds of Zn": {"r²SCAN": 4.14}, "mean number of bonds of O": {"r²SCAN": 3.45}}, "run_times": ["single points in r²SCAN, TASK, HSE06, HISS, DD-PBE0, DD-RSH-CAM, with the search for lower states, in our DFT code (168 atoms): 189 s on one H200.", "G₀W₀ on r²SCAN, in our DFT code (168 atoms): 39 s on one H200.", "effective masses by perturbation theory, in r²SCAN, TASK and HSE06, in our DFT code (168 atoms): 24 s on one H200.", "permittivities by perturbation theory, in r²SCAN and then DD-PBE0, in our DFT code (168 atoms): 160 s on one H200."]}